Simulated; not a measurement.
{"formula": "Sm2Mo2O7", "space_group": "I4_1/a", "property": "band gap", "method": {"name": "HSE06, without phonons or spin–orbit coupling", "program": "our DFT code", "known_error": "In our one test on a magnet of a 4d or 5d metal HSE06's gap was about 2 eV wider than the measured one, and in 44 magnetic insulators of 3d metals it missed by 0.7 eV on average."}, "notes": ["The least direct gap is taken within one spin.", "HSE06's band edges were sought on its k-mesh, at points where the ground state's bands lie at or near their edges, and where its own levels pointed to a narrower gap. So a place that symmetry doesn't fix is usually taken from those bands, and is only rough.", "Real 4f levels can lie within the gap, and absorb light below it.", "An atomic sphere holds only a third to three quarters of a 4d or 5d ion's spin.", "Coordinates of k are in the reciprocal axes of the conventional cell.", "The remaining notes are on the crystal's structure and ground state.", "Sm is calculated as trivalent, with its 4f electrons held in the core, so their moment and levels are left out. Its PAW file is pslibrary's, regenerated with an added f projector that was set by agreement with VASP.", "Sm's empty 4f level may really lie below the conduction band, and narrow the gap.", "The gap in r²SCAN+U may be too narrow, but a U on Mo or W can also open a gap in a crystal that is really a metal.", "r²SCAN+U can choose the wrong magnetic order, or give one to a crystal that really has none.", "With a U, an order of the d orbitals can distort a crystal far more than it really does."], "caution": "Some of these results are doubtful; see the notes after them.", "values": {"band_gap_eV": 0.89, "gap_type": "indirect", "valence_top_at": "near k = (0.67, 0.25, 0.01)", "conduction_bottom_at": "Γ", "least_direct_gap_eV": 1.37, "least_direct_gap_at": "near k = (0.42, 0.11, 0)", "sizes_of_the_largest_moments_within_atomic_spheres_μB": {"Mo": 1.14}}, "structure": {"origin_choice": 2, "cell": {"a": 7.381, "c": 10.414}, "sites": [["Sm", "8c", 0, 0, 0], ["Mo", "8d", 0, 0, 0.5], ["O", "4a", 0, 0.25, 0.125], ["O", "8e", 0, 0.25, 0.4164], ["O", "16f", 0.2081, 0.0383, 0.6322]], "relaxed_in": "r²SCAN+U (U = 2.7 eV on Mo)", "starting_structure": "a calculated one from the Materials Project"}, "ground_state": {"method": "r²SCAN+U", "program": "our DFT code", "energy_above_hull_meV_per_atom": 0, "band_gap_eV": 0.8, "magnetic_order_without_4f_moments": "ferromagnetic"}, "notes_on_the_results": {"notes": ["Both edges belong to the majority spin.", "HSE06 can hold up moments and open a false gap in a compound of a 4d or 5d metal that is really a metal, as many ruthenates and molybdates are.", "The remaining notes are on the crystal's structure and ground state.", "The crystal's relaxation began in space group Fd-3m with 22 atoms in the primitive cell, and didn't keep that symmetry.", "The gap depends on the magnetic order: on the k-points of the final runs in r²SCAN+U, an order with opposed spins at +13.8 meV per Mo has a gap about 0.3 eV wider than the given order's."]}, "run_times": {"this_property": ["Our DFT code, HSE06 single point with band energies, 2 runs (22 atoms, 3×3×3 k-mesh, bands at 7 k-points, spin-polarised): 5.2 to 5.9 min each on 16 vCPUs (AMD EPYC).", "Our DFT code, PBEsol+U single point, 2 runs (22 atoms, 2×2×2 k-mesh, spin-polarised): 10 to 12 s each on 4 vCPUs (AMD EPYC).", "Our DFT code, PBEsol+U search for the lowest filling of the orbitals (22 atoms, 2×2×2 k-mesh, spin-polarised, light settings): 63 s on 4 vCPUs (AMD EPYC).", "Together these used 3.1 vCPU-hours."]}}